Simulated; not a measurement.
{"formula": "BaZnP2O7", "space_group": "P-1", "property": "Seebeck coefficient against doping and temperature", "of": {"carriers": "electrons"}, "method": {"name": "Boltzmann equation at a constant relaxation time, on HSE06's bands with spin–orbit coupling, as our own script fitted them to its levels and r²SCAN's", "program": "The DFT code and BoltzTraP2 26.3.1"}, "notes": ["BoltzTraP2 interpolated the bands from 209 k-points that symmetry leaves distinct, and misses further points near the edges by about 2 meV.", "Each mass is that of one parabolic band with as many electrons and the same conductivity or Seebeck coefficient.", "The values without an axis are for grains of all orientations side by side. In so low a symmetry the axes are the conductivity's principal ones, which are found anew at each doping and temperature.", "While one sign of carrier conducts, the coefficient depends on how the relaxation time changes with energy, and not on its length. The second set of values has scattering in proportion to the density of states, which in doped crystals missed measurements by more, nearly always falling short, and sometimes had the wrong sign.", "The highest power factor is sought among the dopings of 10¹⁷ to 10²¹ per cm³ that give the coefficient the carriers' own sign, and leave the Fermi level within 0.5 eV of the gap.", "Doping only moves the Fermi level in the static crystal's bands, which is crude at 10²¹ per cm³. Phonon drag and polarons are left out, and whether the crystal can be so doped or so heated isn't calculated.", "The remaining notes are on the crystal's structure and ground state.", "The gap in r²SCAN is typically 20 to 30% too narrow, by our tests."], "caution": "Some of these results are doubtful; see the notes after them.", "structure": {"cell": {"a": 5.311, "b": 7.357, "c": 7.595, "alpha": 102.57, "beta": 92.5, "gamma": 94.11}, "sites": [["Ba", "2i", 0.2018, 0.2765, 0.4317], ["Zn", "2i", 0.2007, 0.1119, 0.8946], ["P", "2i", 0.2972, 0.7689, 0.2855], ["P", "2i", 0.2949, 0.6887, 0.8998], ["O", "2i", 0.0677, 0.8857, 0.2974], ["O", "2i", 0.1112, 0.8447, 0.9061], ["O", "2i", 0.2153, 0.5218, 0.7534], ["O", "2i", 0.2702, 0.6275, 0.0901], ["O", "2i", 0.2951, 0.6521, 0.426], ["O", "2i", 0.4315, 0.2311, 0.1031], ["O", "2i", 0.4559, 0.1087, 0.7033]], "relaxed_in": "r²SCAN", "starting_structure": "a measured one from the Crystallography Open Database"}, "values": {"net_doping_per_cm3": [1e+18, 1e+19, 1e+20, 1e+21], "seebeck_coefficient_microvolt_per_K": {"300 K": [-410, -219, -72, null], "600 K": [-501, -306, -130, null], "900 K": [-555, -358, -174, null]}, "seebeck_coefficient_with_scattering_by_density_of_states_microvolt_per_K": {"300 K": [-360, -174, -45, null], "600 K": [-450, -256, -90, null], "900 K": [-502, -305, -125, null]}, "seebeck_coefficient_by_axis_microvolt_per_K": {"best conducting": {"300 K": [-411, -220, -74, null], "600 K": [-504, -308, -134, null], "900 K": [-560, -364, -180, null]}, "second": {"300 K": [-410, -219, -72, null], "600 K": [-501, -306, -130, null], "900 K": [-556, -358, -174, null]}, "third": {"300 K": [-409, -218, -70, null], "600 K": [-497, -301, -125, null], "900 K": [-547, -350, -163, null]}}, "conductivity_over_relaxation_time_1e18_per_ohm_m_s": {"300 K": [0.053, 0.53, 5.0, null], "600 K": [0.051, 0.51, 4.9, null], "900 K": [0.049, 0.49, 4.7, null]}, "conductivity_over_relaxation_time_by_axis_1e18_per_ohm_m_s": {"best conducting": {"300 K": [0.066, 0.66, 6.3, null], "600 K": [0.064, 0.64, 6.2, null], "900 K": [0.063, 0.62, 6.1, null]}, "second": {"300 K": [0.05, 0.5, 4.8, null], "600 K": [0.049, 0.48, 4.6, null], "900 K": [0.047, 0.46, 4.5, null]}, "third": {"300 K": [0.044, 0.43, 4.0, null], "600 K": [0.041, 0.41, 3.9, null], "900 K": [0.039, 0.38, 3.6, null]}}, "fermi_level_above_the_conduction_band_bottom_eV": {"300 K": [-0.06, 0.01, 0.14, null], "600 K": [-0.17, -0.05, 0.12, null], "900 K": [-0.31, -0.12, 0.1, null]}, "conductivity_mass_in_electron_masses": {"300 K": [0.53, 0.53, 0.56, null], "600 K": [0.55, 0.55, 0.57, null], "900 K": [0.57, 0.57, 0.59, null]}, "seebeck_mass_in_electron_masses": {"300 K": [0.52, 0.52, 0.54, null], "600 K": [0.53, 0.53, 0.54, null], "900 K": [0.54, 0.54, 0.55, null]}, "highest_power_factor_over_relaxation_time_1e10_W_per_m_K2_s": {"300 K": 3.0, "600 K": 8.3, "900 K": 15}, "doping_at_that_power_factor_per_cm3": {"300 K": 3e+19, "600 K": 9e+19, "900 K": 2e+20}, "seebeck_coefficient_at_that_power_factor_microvolt_per_K": {"300 K": -130, "600 K": -135, "900 K": -139}, "gap_of_these_bands_eV": 6.51}, "ground_state": {"method": "r²SCAN", "program": "dft", "energy_above_hull_meV_per_atom": 0, "magnetic_order": "none"}, "notes_on_the_results": {"notes": ["The bands are r²SCAN's, corrected by a fit to HSE06's own levels at 40 k-points. Near the edges the fit misses a point that is left out of it by about 6 meV, on average.", "The bands have a gap of 6.51 eV, against a gap of 5.26 eV in r²SCAN with spin–orbit coupling.", "Within 0.3 eV of their bottom, the conduction bands have minima at Γ (one valley). Near the valence band's top the fit misses one of HSE06's own levels by 27 meV.", "A null Seebeck coefficient at one doping is where the Fermi level would lie over 0.5 eV beyond the gap, which wasn't calculated."], "on_the_method": {"known_error": "In our only tests with gaps over 1 eV in r²SCAN, on three oxides and TiCoSb, whose gaps reach 2.2 eV, it fell short of all 14 measured coefficients, typically by a third."}}, "run_times": {"this_property": ["r²SCAN+SOC single point with band energies, 5 runs (22 atoms, 36 k-points): from 21 s (bands at 10 k-points) to 69 s (bands at 86 k-points) on 16 vCPUs (AMD EPYC), summing to 3.4 min.", "Gaussian-process model of a hybrid's correction to the bands, 3 runs: 2 s each on 4 vCPUs (AMD EPYC), summing to 6 s.", "HSE06+SOC single point with band energies, 3 runs (22 atoms, 18 k-points, light settings): from 88 s (bands at 9 k-points) to 99 s (bands at 12 k-points) on 32 vCPUs (AMD EPYC), summing to 4.7 min.", "BoltzTraP2, band interpolation and Boltzmann transport (22 atoms, 13 bands, 209 irreducible k-points): 8 s on 4 vCPUs (AMD EPYC).", "BoltzTraP2, band interpolation and search for valleys (22 atoms, 13 bands, 209 irreducible k-points): 4 s on 4 vCPUs (AMD EPYC).", "Together these used 3.4 vCPU-hours."]}}